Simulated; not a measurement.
{"formula": "KAl(CO3)(OH)2", "space_group": "Cmcm", "property": "orbital make-up of the electronic states", "method": {"name": "r²SCAN, with Löwdin's projections of the states", "program": "our DFT code", "known_error": "In our tests on 61 crystals, our DFT code and VASP agreed within 0.05 eV on a centre and 1 point on a share nine times in ten, but another choice of orbitals often changes a share by 10 to 60% of itself, and typically moves a centre by 0.1 eV, or by 0.3 for an early metal's d and 0.7 for a metal's p."}, "notes": ["Our DFT code projects the states on free atoms' orbitals, made orthogonal by Löwdin's method, and our own script averages over energy, so counts and shares are approximate.", "A shell's centre is the mean energy of the middle 80% of its filled states, over all its element's atoms, and its marks are the means around their 10% and 90% points. Its count includes its share of the bonds, so a formally empty shell has one too.", "What a shell has below the lowest energy that is counted, as in the 2s bands of N, O and F, is left out, so its count can be short.", "Energies are from the valence-band top, and states are counted down to −12 eV, or −17 for K 3p. A shell may have gaps between its marks, so its centre is a mean and needn't be a level. Weight in a distant band can pull a mark far out, and the centre too.", "The shares of the highest filled and the lowest empty state are means over any states that are degenerate with them. Those within 0.3 eV can differ, since a flatter band nearby can outweigh that state.", "The remaining notes are on the crystal's structure and ground state.", "The gap in r²SCAN is typically 20 to 30% too narrow, by our tests."], "caution": "Some of these results are doubtful; see the notes after them.", "structure": {"cell": {"a": 6.272, "b": 11.956, "c": 5.641}, "sites": [["K", "4c", 0, 0.3419, 0.25], ["Al", "4a", 0, 0, 0], ["H", "8g", 0.2127, 0.5803, 0.25], ["C", "4c", 0, 0.788, 0.25], ["O", "4c", 0, 0.6819, 0.25], ["O", "8f", 0, 0.1584, 0.5505], ["O", "8g", 0.1998, 0.0131, 0.25]], "relaxed_in": "r²SCAN", "starting_structure": "a calculated one from the Materials Project"}, "values": {"filled_shells": {"K 3p": {"electrons_per_atom": 6.0, "centre_eV": -11.17, "lower_mark_eV": -11.3, "upper_mark_eV": -11.1}, "Al 3p": {"electrons_per_atom": 0.7, "centre_eV": -4.88, "lower_mark_eV": -7.9, "upper_mark_eV": -2.0}, "H 1s": {"electrons_per_atom": 0.3, "centre_eV": -6.11, "lower_mark_eV": -7.7, "upper_mark_eV": -3.7}, "C 2p": {"electrons_per_atom": 1.4, "centre_eV": -5.71, "lower_mark_eV": -7.0, "upper_mark_eV": -4.3}, "O 2p": {"electrons_per_atom": 5.0, "centre_eV": -2.89, "lower_mark_eV": -7.1, "upper_mark_eV": -0.5}}, "shares_within_0.3_eV_of_the_valence_band_top_percent": {"O 2p": 97, "Al 3p": 1, "the rest": 2}, "shares_within_0.3_eV_of_the_conduction_band_bottom_percent": {"C 2p": 16, "O 2p": 10, "H 1s": 5, "Al 3p": 3, "the rest": 67}, "shares_of_the_highest_filled_state_percent": {"O 2p": 98, "the rest": 2}, "shares_of_the_lowest_empty_state_percent": {"H 1s": 4, "the rest": 95}}, "ground_state": {"method": "r²SCAN", "program": "our DFT code", "energy_above_hull_meV_per_atom": 0, "magnetic_order": "none"}, "notes_on_the_results": {"notes": ["The highest energy at which K 3p holds most of the states is −11.08 eV, and the next band begins 2.35 eV above that.", "The rest of the states lies in shells that aren't named, such as most elements' outer s, or in no orbital, as between the atoms. At the conduction-band bottom it is so large that the named shells are a poor description. Most metals' empty p shells aren't projected on, so their neighbours' counts and shares take in part of that weight."]}, "run_times": {"this_property": ["Our DFT code, r²SCAN single point with density of states (20 atoms, 5×5×5 k-mesh, 10×10×10 k-mesh for the density of states): 19 s on 16 vCPUs (AMD EPYC)."]}}